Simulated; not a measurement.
{"formula": "Sc5AsSe5", "space_group": "C2/m", "property": "band gap", "method": {"name": "HSE06, without phonons or spin–orbit coupling", "program": "dft", "known_error": "In our tests HSE06 closed several narrow gaps, of up to 0.3 eV, and an optical one of 0.75 eV. A zero can also be false where the real crystal has a lower symmetry."}, "notes": ["The calculation keeps the crystal's symmetry, so it could miss a gap that needs orbitals or charges to order, or atoms to pair."], "values": {"band_gap_eV": 0.0}, "structure": {"cell": {"a": 12.175, "b": 5.445, "c": 7.668, "beta": 108.36}, "sites": [["Sc", "2a", 0, 0, 0], ["Sc", "4i", 0.3379, 0, 0.6681], ["Sc", "4i", 0.3402, 0, 0.1714], ["As", "2b", 0, 0.5, 0], ["Se", "2d", 0, 0.5, 0.5], ["Se", "4i", 0.1686, 0, 0.334], ["Se", "4i", 0.1694, 0, 0.8357]], "relaxed_in": "r²SCAN", "starting_structure": "a calculated one from the Alexandria database"}, "ground_state": {"method": "r²SCAN", "program": "dft", "energy_above_hull_meV_per_atom": 0, "band_gap_eV": 0.0, "magnetic_order": "none"}, "run_times": {"this_property": ["HSE06 single point with band energies (11 atoms, 75 k-points, bands at 10 k-points): 3.7 min on 16 vCPUs (AMD EPYC)."]}}